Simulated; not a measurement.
{"series": "Capture at the (+1/0) level of Si_Ga in wurtzite GaN, alone and with a neighbouring defect", "what_changes": "the neighbour", "about": "These values are gathered from the members' own records, and the series may have further members that aren't given here. A pair of members is compared in the methods that have both. The methods disagree on it if two put it in opposite orders, each by more than any stated margin, and it's otherwise too close to tell if one is within that margin. Signs are counted likewise. A percentage is null where the mean size is within the margin. Agreement between methods doesn't show that they're right.", "quantities": [{"quantity": "the level above the valence band, in eV", "methods_and_checks": ["DFT, in supercells of 120 to 224 sites, with the screened hybrid HSE06, r²SCAN with 1/ε∞ of exact exchange (DD-r²SCAN), the middle-range hybrid HISS and plain r²SCAN. Each has its own band edges and its own curves, along the line between the two charges' minima. A small v is a vacancy. HSE06's levels passed their lab check, missing 55 measured ones, mostly in Si, Ge and GaN, by 0.13 eV on average (10% of the gap), while HISS's and r²SCAN's failed it. HSE06's differences within a host missed by 0.14 eV, nearly their own mean size, its only three in oxides were about 0.4 eV too shallow, and no gate oxide or silicon nitride was checked."], "members": [{"member": "Si_Ga–v_Ga", "note": "Its own record has further notes.", "HSE06": 0.95, "DD-r²SCAN": 1.26, "HISS": 1.43, "r²SCAN": 0.38}, {"member": "Si_Ga–v_N", "note": "Its own record has further notes.", "HSE06": 2.81, "DD-r²SCAN": 3.15, "HISS": 3.36, "r²SCAN": 2.25}, {"member": "Si_Ga–H_i", "note": "+1 is never the stable charge. Its own record has further notes.", "DD-r²SCAN": 1.55}, {"member": "Li_Ga–Si_Ga", "note": "Its own record has further notes. It's outside the gap in r²SCAN.", "HSE06": 0.24, "DD-r²SCAN": 0.52, "HISS": 0.63, "r²SCAN": -0.05}, {"member": "Si_Ga–N_i", "HSE06": 1.8, "DD-r²SCAN": 2.08, "HISS": 2.22, "r²SCAN": 1.29}, {"member": "O_N–Si_Ga", "note": "+1 is never the stable charge. Its own record has further notes.", "HSE06": 3.05, "DD-r²SCAN": 3.32, "HISS": 3.54}, {"member": "Ca_Ga–Si_Ga", "note": "It's outside the gap in r²SCAN.", "HSE06": 0.22, "DD-r²SCAN": 0.51, "HISS": 0.58, "r²SCAN": -0.12}, {"member": "Mn_Ga–Si_Ga", "HSE06": 1.2, "DD-r²SCAN": 1.35, "HISS": 1.26, "r²SCAN": 1.02}, {"member": "Fe_Ga–Si_Ga", "HSE06": 2.16, "HISS": 2.2, "r²SCAN": 1.93}, {"member": "Cd_Ga–Si_Ga", "note": "It's outside the gap in r²SCAN.", "HSE06": 0.11, "DD-r²SCAN": 0.36, "HISS": 0.39, "r²SCAN": -0.12}]}, {"quantity": "the mean of the two charges' relaxation energies, in eV", "methods_and_checks": ["DFT, in supercells of 120 to 224 sites, with the screened hybrid HSE06, r²SCAN with 1/ε∞ of exact exchange (DD-r²SCAN), the middle-range hybrid HISS and plain r²SCAN. Each has its own band edges and its own curves, along the line between the two charges' minima. A small v is a vacancy. These missed their lab check: 20 in HSE06, mostly in GaN, were too large by 0.17 eV on average (53% of their mean), as an offset and not a factor, though changes within a host were good to 28%."], "members": [{"member": "Si_Ga–v_Ga", "note": "Its own record has further notes. In HSE06, DD-r²SCAN and HISS Si_Ga–v_Ga(0) changes its electronic state on the way to the conduction band, probably as its remaining hole hops to the carrier's atom.", "DD-r²SCAN": 0.6, "HISS": 0.72, "r²SCAN": 0.35}, {"member": "Si_Ga–v_N", "note": "Its own record has further notes.", "HSE06": 0.86, "DD-r²SCAN": 0.91, "HISS": 0.98}, {"member": "Si_Ga–H_i", "note": "+1 is never the stable charge. Its own record has further notes.", "DD-r²SCAN": 1.24, "HISS": 1.38, "r²SCAN": 1.04}, {"member": "Li_Ga–Si_Ga", "note": "Its own record has further notes. HSE06's, DD-r²SCAN's and r²SCAN's rest on an extended curve.", "HSE06": 0.57, "DD-r²SCAN": 0.66, "HISS": 0.82, "r²SCAN": 0.25}, {"member": "Si_Ga–N_i", "DD-r²SCAN": 0.81, "HISS": 0.82, "r²SCAN": 0.74}, {"member": "O_N–Si_Ga", "note": "+1 is never the stable charge. Its own record has further notes. HSE06's and DD-r²SCAN's rest on an extended curve.", "HSE06": 0.92, "DD-r²SCAN": 0.98, "HISS": 1.1}, {"member": "Ca_Ga–Si_Ga", "note": "HSE06's, DD-r²SCAN's and r²SCAN's rest on an extended curve.", "HSE06": 0.57, "DD-r²SCAN": 0.63, "HISS": 0.73}, {"member": "Mn_Ga–Si_Ga", "HSE06": 0.69, "DD-r²SCAN": 0.69, "HISS": 0.77, "r²SCAN": 0.6}, {"member": "Fe_Ga–Si_Ga", "HSE06": 0.55, "DD-r²SCAN": 0.57, "HISS": 0.62, "r²SCAN": 0.47}, {"member": "Cd_Ga–Si_Ga", "note": "HSE06's and DD-r²SCAN's rest on an extended curve.", "HSE06": 0.41, "DD-r²SCAN": 0.47, "HISS": 0.61}]}, {"quantity": "the classical barrier to capturing an electron, in eV, where the level is in the gap and the curves give one under 2.5", "methods_and_checks": ["DFT, in supercells of 120 to 224 sites, with the screened hybrid HSE06, r²SCAN with 1/ε∞ of exact exchange (DD-r²SCAN), the middle-range hybrid HISS and plain r²SCAN. Each has its own band edges and its own curves, along the line between the two charges' minima. A small v is a vacancy. These missed their lab check: half of 16 in HSE06 were 0.12 to 2.3 eV where the measured activation energy is under 0.09, so a high one doesn't show that the real capture is slow."], "members": [{"member": "Si_Ga–v_Ga", "note": "Its own record has further notes. HSE06's is 1.0 to 1.8, by whether the extension is straight or follows the carrier's eigenvalue, whose 1.0 is usually the nearer. HISS's rests on an extended curve. In HSE06 and HISS Si_Ga–v_Ga(0) changes its electronic state on the way to the conduction band, probably as its remaining hole hops to the carrier's atom."}, {"member": "Si_Ga–v_N", "note": "Its own record has further notes.", "HSE06": 0.08, "DD-r²SCAN": 0.05, "HISS": 0.02}, {"member": "Si_Ga–H_i", "note": "+1 is never the stable charge. Its own record has further notes.", "r²SCAN": 0.05}, {"member": "Li_Ga–Si_Ga", "note": "Its own record has further notes. HSE06's is 1.9 to over 2.5, by where the extension begins. DD-r²SCAN's and HISS's rest on an extended curve. In HSE06 the range of the electron's barrier includes an extension from a point at which two orbitals seem to mix, which tends to be too high."}, {"member": "Si_Ga–N_i", "r²SCAN": 0.07}, {"member": "O_N–Si_Ga", "note": "+1 is never the stable charge. Its own record has further notes.", "DD-r²SCAN": 0.08, "HISS": 0.07}, {"member": "Ca_Ga–Si_Ga"}, {"member": "Mn_Ga–Si_Ga"}, {"member": "Fe_Ga–Si_Ga", "r²SCAN": 0.0}, {"member": "Cd_Ga–Si_Ga", "HSE06": 2.46}]}, {"quantity": "the classical barrier to capturing a hole, in eV, where the level is in the gap and the curves give one under 2.5", "methods_and_checks": ["DFT, in supercells of 120 to 224 sites, with the screened hybrid HSE06, r²SCAN with 1/ε∞ of exact exchange (DD-r²SCAN), the middle-range hybrid HISS and plain r²SCAN. Each has its own band edges and its own curves, along the line between the two charges' minima. A small v is a vacancy. These missed their lab check: half of 16 in HSE06 were 0.12 to 2.3 eV where the measured activation energy is under 0.09, so a high one doesn't show that the real capture is slow."], "members": [{"member": "Si_Ga–v_Ga", "note": "Its own record has further notes. HSE06's and r²SCAN's rest on an extended curve.", "HSE06": 0.05, "r²SCAN": 0.0}, {"member": "Si_Ga–v_N", "note": "Its own record has further notes."}, {"member": "Si_Ga–H_i", "note": "+1 is never the stable charge. Its own record has further notes. HSE06's and DD-r²SCAN's rest on an extended curve.", "HSE06": 0.02, "DD-r²SCAN": 0.06, "HISS": 0.05, "r²SCAN": 0.01}, {"member": "Li_Ga–Si_Ga", "note": "Its own record has further notes. HSE06's and DD-r²SCAN's rest on an extended curve.", "HSE06": 0.04, "DD-r²SCAN": 0.0, "HISS": 0.01}, {"member": "Si_Ga–N_i", "note": "HSE06's, DD-r²SCAN's and r²SCAN's rest on an extended curve.", "r²SCAN": 0.08}, {"member": "O_N–Si_Ga", "note": "+1 is never the stable charge. Its own record has further notes."}, {"member": "Ca_Ga–Si_Ga", "note": "DD-r²SCAN's rests on an extended curve.", "HSE06": 0.05, "DD-r²SCAN": 0.0, "HISS": 0.01}, {"member": "Mn_Ga–Si_Ga", "note": "HSE06's, DD-r²SCAN's, HISS's and r²SCAN's rest on an extended curve."}, {"member": "Fe_Ga–Si_Ga"}, {"member": "Cd_Ga–Si_Ga", "note": "DD-r²SCAN's rests on an extended curve.", "HSE06": 0.05, "DD-r²SCAN": 0.0, "HISS": 0.01}]}]}